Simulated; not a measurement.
{"formula": "CdZnSe2", "space_group": "P3m1", "property": "self-trapping of a carrier as a small polaron", "of": {"carrier": "electron"}, "method": {"name": "r²SCAN+rVV10 supercell at one k-point, searched from several distortions in PBEsol, with the carrier's self-interaction avoided by taking its energy from an orbital of the distorted, neutral cell and its forces from a run with a twentieth of it", "program": "VASP 6.6.1, with our DFT code for the permittivities", "known_error": "In 34 cases in oxides and halides, of which only three were free holes, it agreed with measurement on whether a carrier traps itself."}, "notes": ["A starting distortion around a single atom was calculated for Zn and Cd, and for no other element.", "The remaining notes are on the crystal's structure and ground state.", "The gap in r²SCAN+rVV10 is typically 20 to 30% too narrow, by our tests."], "structure": {"cell": {"a": 4.13, "c": 6.857}, "sites": [["Cd", "1a", 0, 0, 0], ["Zn", "1b", "1/3", "2/3", 0.492], ["Se", "1a", 0, 0, 0.3836], ["Se", "1b", "1/3", "2/3", 0.8476]], "relaxed_in": "r²SCAN+rVV10", "starting_structure": "a calculated one from the Open Quantum Materials Database"}, "values": {"trapping_energy_eV": 0.0}, "ground_state": {"method": "r²SCAN+rVV10", "program": "our DFT code", "energy_above_hull_meV_per_atom": 29, "magnetic_order": "none"}, "notes_on_the_results": {"notes": ["The supercell has 48 atoms, and its images lie 10.7 Å apart. In that cell, at one mean-value k-point, away from Γ, VASP relaxed three starting distortions with PBEsol, in which none bound the electron, and then the likeliest of them with r²SCAN+rVV10. In r²SCAN+rVV10, at that k-point, the undistorted cell's lowest empty orbital is 57% on Se, 27% on Zn and 15% on Cd, counting only what lies within spheres about the atoms, which would miss much of it if it is s-like.", "No self-trapped electron was found. From the likeliest starting structure it spread too far to count as localised in both functionals, even when the forces that it exerts on the atoms were artificially increased. So the trapping energy is given as 0. A large polaron, wider than the cell, isn't ruled out.", "The remaining notes are on the crystal's structure and ground state.", "Another structure of this formula, one built by analogy in space group I-42d, lies 25 meV per atom below the crystal."]}, "run_times": {"this_property": ["Our DFT code, r²SCAN single point, 2 runs (4 atoms): 5 s (144 k-points) and 8 s (450 k-points) on 4 vCPUs (AMD EPYC).", "Our DFT code, r²SCAN single point with band energies, 2 runs (4 atoms, 144 k-points): 7 s (bands at 4 k-points) and 10 s (bands at 82 k-points) on 4 vCPUs (AMD EPYC).", "Our DFT code, r²SCAN DFPT Γ-point phonons, permittivity and Born charges with their ground state (4 atoms, 288 k-points, 648-point k-mesh for the density and further k-points of its own for the field's response): 41 s on 16 vCPUs (Intel Xeon)."]}}